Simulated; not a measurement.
{"formula": "Co2O3", "space_group": "Pbca", "property": "effective masses", "method": {"name": "r²SCAN+U without spin–orbit coupling or phonons, as the bare bands' conductivity masses, averaged over each edge's carriers at 300 K", "program": "The DFT code and BoltzTraP2 26.3.1"}, "notes": ["A carrier's mass is the harmonic mean over directions.", "The distance to the next band is the least at one k-point, among the states within 0.1 eV of the edge.", "Coordinates of k are in the reciprocal axes of the conventional cell.", "The remaining notes are on the crystal's structure and ground state.", "In a compound of low-spin Fe, Co or Ni without moments, the gap in r²SCAN+U can be too wide as well as too narrow."], "caution": "Some of these results are doubtful; see the notes after them.", "values": {"electron_mass_mₑ": 2.6, "electron_masses_by_direction_mₑ": {"along b": 1.5, "along a": 2.4, "along c": 14}, "electron_density_of_states_mass_mₑ": 3.2, "effective_density_of_conduction_states_at_300_K_per_cm3": 1.5e+20, "conduction_bottom_at": "Γ", "distance_to_the_next_conduction_band_eV": 0.0, "hole_mass_mₑ": 5.2, "hole_masses_by_direction_mₑ": {"along b": 3.1, "along a": 5.9, "along c": 13}, "hole_density_of_states_mass_mₑ": 16, "effective_density_of_valence_states_at_300_K_per_cm3": 1.6e+21, "valence_top_at": "near k = (0.4, 0.24, 0.36)", "distance_to_the_next_valence_band_eV": 0.0}, "structure": {"cell": {"a": 4.789, "b": 5.056, "c": 13.791}, "sites": [["Co", "8c", 0.0008, 0.1762, 0.0763], ["Co", "8c", 0.0004, 0.2462, 0.8235], ["O", "8c", 0.1425, 0.1139, 0.2027], ["O", "8c", 0.1509, 0.6617, 0.5513], ["O", "8c", 0.1966, 0.5331, 0.8764]], "relaxed_in": "r²SCAN+U (U = 2.3 eV on Co)", "starting_structure": "a guess, made by putting other elements into another crystal's structure, and relaxing or resizing it with learned potentials"}, "ground_state": {"method": "r²SCAN+U", "program": "dft", "energy_above_hull_meV_per_atom": 66, "magnetic_order": "none"}, "notes_on_the_results": {"notes": ["The remaining notes are on the crystal's structure and ground state.", "Another structure of this formula, one built by analogy with a form of Fe₂O₃, in space group R-3c, lies 22 meV per atom below the crystal."], "on_the_method": {"known_error": "We have no test on bands as narrow as its holes', whose masses depend strongly on the functional and the U, and whose real carriers often hop as small polarons."}}, "run_times": {"this_property": ["r²SCAN+U single point with band energies, 6 runs (40 atoms, 120 k-points): from 16 s (bands at 1 k-point) to 96 s (bands at 320 k-points) on 16 vCPUs (AMD EPYC), summing to 6.3 min.", "BoltzTraP2, band interpolation and Boltzmann transport (40 atoms, 28 bands, 500 irreducible k-points): 10 s on 4 vCPUs (AMD EPYC).", "Together these used 1.7 vCPU-hours."]}}